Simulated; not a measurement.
{"formula": "BiPtO3", "space_group": "P2_1/m", "property": "electric field gradients and quadrupole couplings", "method": {"name": "r²SCAN", "program": "dft", "known_error": "In our tests on 74 crystals, 83 quadrupole couplings of various elements lay typically 10% from the measured ones, and within 25% four times in five, though small ones can be far off."}, "notes": ["The gradients are for atoms at rest. Vzz is the tensor's principal value of largest size. A coupling is the size of eQVzz/h, for the isotope's tabulated quadrupole moment Q (Stone, IAEA, INDC(NDS)-0833, 2021, and for Bi arXiv:2503.19488). A site's number counts its element's sites in the structure's order. The gradients are calculated with harder PAW data than usual, which can change the gradients at elements other than Bi by about a tenth.", "Spin–orbit coupling is left out, which can move the gradients at and beside Bi and Pt. In our tests it moved some heavy elements' by next to nothing, and Bi's in Bi₂Se₃ by over half.", "The remaining notes are on the crystal's structure and ground state.", "With spin–orbit coupling a gap in r²SCAN is usually too narrow, so it needn't be nearer the real one than the gap without."], "caution": "Some of these results are doubtful; see the notes after them.", "values": {"sites": {"Bi1": {"Vzz_1e21_V_per_m2": -27.4, "asymmetry": 0.59, "Vzz_axis": "at 15° to its shortest bond (to O)", "isotope": "209Bi", "quadrupole_coupling_size_MHz": 279, "highest_NQR_line_MHz": 45.2}, "Bi2": {"Vzz_1e21_V_per_m2": 8.84, "asymmetry": 0.1, "Vzz_axis": "at 68° to its shortest bond (to O)", "isotope": "209Bi", "quadrupole_coupling_size_MHz": 90.2, "highest_NQR_line_MHz": 15.0}, "Pt1": {"Vzz_1e21_V_per_m2": null}, "Pt2": {"Vzz_1e21_V_per_m2": null}, "O1": {"Vzz_1e21_V_per_m2": -14.1, "asymmetry": 0.21, "isotope": "17O", "quadrupole_coupling_size_MHz": 8.74, "highest_NQR_line_MHz": 2.6}, "O2": {"Vzz_1e21_V_per_m2": -11.6, "asymmetry": 0.82, "isotope": "17O", "quadrupole_coupling_size_MHz": 7.19, "highest_NQR_line_MHz": 1.96}, "O3": {"Vzz_1e21_V_per_m2": 9.51, "asymmetry": 0.41, "isotope": "17O", "quadrupole_coupling_size_MHz": 5.89, "highest_NQR_line_MHz": 1.71}, "O4": {"Vzz_1e21_V_per_m2": -10.3, "asymmetry": 0.79, "isotope": "17O", "quadrupole_coupling_size_MHz": 6.35, "highest_NQR_line_MHz": 1.74}}}, "structure": {"cell": {"a": 5.922, "b": 7.304, "c": 6.408, "beta": 108.08}, "sites": [["Bi", "2e", 0.0017, 0.25, 0.4548], ["Bi", "2e", 0.4599, 0.25, 0.952], ["Pt", "2a", 0, 0, 0], ["Pt", "2d", 0.5, 0, 0.5], ["O", "2e", 0.6464, 0.25, 0.4769], ["O", "2e", 0.8917, 0.25, 0.0499], ["O", "4f", 0.1196, 0.0503, 0.7427], ["O", "4f", 0.351, 0.0279, 0.1711]], "relaxed_in": "r²SCAN", "starting_structure": "a calculated one from the Alexandria database"}, "ground_state": {"method": "r²SCAN", "program": "dft", "energy_above_hull_meV_per_atom": 54, "magnetic_order": "none"}, "notes_on_the_results": {"notes": ["In 10²¹ V/m², Vzz comes out as +7.53 (asymmetry 0.95) at Pt1 and +19.6 (asymmetry 0.57) at Pt2. That isn't given as a value, since it's what is left of large parts that cancel, on which our codes have disagreed.", "By Löwdin's projections, Bi1's p orbital along the axis of Vzz holds 0.62 electrons, and the two across it 0.55 each on average; Bi2's p orbital along the axis of Vzz holds 0.54 electrons, and the two across it 0.54 each on average. These counts move charge from anions to cations, so they compare only between sites with like neighbours, and to about 0.03 electron. In our tests an imbalance of under 0.2 electron followed the gradient poorly.", "Where the asymmetry is near 1, Vzz's sign and axis say little.", "The remaining notes are on the crystal's structure and ground state.", "In our tests on compounds of Rh, Ir, Pd, Pt or Au with oxygen or a halogen, so narrow a gap in r²SCAN was typically 45 to 65% narrower than HSE06's, which may itself be too wide."]}, "run_times": {"this_property": ["r²SCAN single point with electric field gradients (20 atoms, 144 k-points, 800 eV cutoff): 18 s on 16 vCPUs (AMD EPYC).", "r²SCAN single point (20 atoms, 144 k-points): 15 s on 16 vCPUs (AMD EPYC).", "Together these used 8.8 vCPU-minutes."]}}